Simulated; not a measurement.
{"formula": "Be3N2", "space_group": "P6_3/mmc", "property": "spin–orbit splittings at the band edges", "method": {"name": "r²SCAN with spin–orbit coupling", "program": "dft", "known_error": "In our tests on 11 semiconductors with no atom heavier than tellurium, r²SCAN's split-off energies were typically 5% under the measured ones (in Carrier and Wei, arXiv:cond-mat/0403409), while its gaps are usually too narrow, and its spin splittings have had only one test against measurement (Sakano et al., arXiv:1205.3005)."}, "notes": ["The bands, and so the gap, were made self-consistent with spin–orbit coupling, with no atom moved.", "The crystal has an inversion, which with time reversal keeps every level twofold, so no band's spins are split.", "The remaining notes are on the crystal's structure and ground state.", "A real form can lie above another if it is made at high pressure or temperature. DFT can also misrank two forms, as r²SCAN puts rutile above anatase, and hcp Co above bcc.", "The gap in r²SCAN is typically 20 to 30% too narrow, by our tests."], "caution": "The crystal's structure or ground state is in some doubt; see the notes after the results.", "values": {"r²SCAN_gap_without_the_coupling_eV": 4.01, "r²SCAN_gap_with_the_coupling_eV": 4.01, "valence_top_at": "Γ", "conduction_bottom_at": "M", "valence_spin_splitting_meV": 0, "valence_spin_splitting_coefficient_α_eV_Å": 0, "conduction_spin_splitting_meV": 0, "conduction_spin_splitting_coefficient_α_eV_Å": 0}, "measured": ["Measured on Be3N2 (Ia-3): band gap 3.8 eV (film, ellipsometry)."], "structure": {"cell": {"a": 2.836, "c": 9.727}, "sites": [["Be", "2b", 0, 0, 0.25], ["Be", "4f", "1/3", "2/3", 0.0782], ["N", "2a", 0, 0, 0], ["N", "2c", "1/3", "2/3", 0.25]], "relaxed_in": "r²SCAN", "starting_structure": "a calculated one from the Materials Project"}, "ground_state": {"method": "r²SCAN", "program": "dft", "energy_above_hull_meV_per_atom": 31, "magnetic_order": "none"}, "notes_on_the_results": {"notes": ["Without the coupling, neither edge is a threefold level that lies clear of the other bands, so no split-off energy is given.", "The remaining notes are on the crystal's structure and ground state.", "The crystal lies 31 meV per atom above another structure of this formula, a measured one (COD 7222775) in space group Ia-3."]}, "run_times": {"this_property": ["r²SCAN+SOC single point with band energies (10 atoms, 192 k-points, with a search for the band edges over many further k-points): 4 s on 16 vCPUs (AMD EPYC)."]}}